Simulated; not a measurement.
{"material": "amorphous Ta₅₇Ti₄₃ oxide", "family": "optical oxide films and glasses", "design": {"base": "Ta", "second": "Ti", "second_percent": 43, "third": null, "third_percent": 0, "fourth": null, "fourth_percent": 0}, "nominal_atomic_percent": {"O": 69.56, "Ta": 17.35, "Ti": 13.09}, "method": "One cell of this glass, which learned potentials quenched from the melt and DFT then relaxed. One cell's values scatter about the glass's. Springs kept the hot anions from pairing. So fast a quench leaves more disorder than a real glass has, and the composition may really crystallise or unmix. VASP then calculated the cells in r²SCAN+rVV10 at one k-point, without spin. A cell counts as relaxed if no force is over 0.15 eV/Å. A learned potential proposes how the ions follow a strain or a field, and directions in which it slides are pinned. That can leave one cell's modulus a fifth too high. The moduli are Voigt's averages, an upper bound. Neighbours are counted within 1.32 times the cation's usual distance to its three nearest anions, and their means are over the cations. The mean bond length averages each kind of bond's median. The formation energy is from the elements' crystals and molecules, whose runs had their own cutoff and k-meshes, with no correction. The electrons' responses are plain r²SCAN's. The spectrum is of independent electrons on a finer mesh, with the empty bands raised by HSE06's shift. Tauc's line is fitted where α is 30,000 to 200,000 per cm, and no gap is given where it ends well below the cells' lowest transitions. The index is at 633 nm, from ε∞ in a finite field, with that spectrum's dispersion.", "check_against_measurements": {"summary": "Against measurements on dense films and bulk glasses of oxides and oxynitrides, this method's mean error, and its root-mean-square error in a change, were: density 1% low and 5% (45 cases); Young's modulus 18% low and 21% (29 cases); index 1% high and 3% (34 cases); dielectric constant κ 3% low and 37% (76 cases); Tauc gap 13% low and 23% (31 cases, and 1 with no value). Over amorphous materials of all sorts, they were 1% high and 2% for 50 bond lengths, and 1% high and 13% for 53 coordination numbers. No formation energy or thermal conductivity was compared.", "properties": {"density": {"bar": "met", "least_change_taken_as_resolved": "12%"}, "Young's modulus": {"bar": "missed, with an error in a change of 21% (23% among films), against a bar of 11% and 64% for predicting no change", "least_change_taken_as_resolved": "26%"}, "refractive index": {"bar": "missed, with an error in a change of 4.1% among films, against a bar of 3.5% and 19% for predicting no change", "least_change_taken_as_resolved": "7%"}, "dielectric constant κ": {"bar": "missed, with an error in a change of 37% (45% among films), against a bar of 15% and 90% for predicting no change", "least_change_taken_as_resolved": "57%"}, "Tauc gap": {"bar": "missed, with an error in a change of 23%, against a bar of 9% and 39% for predicting no change", "least_change_taken_as_resolved": "26%"}, "mean bond length": {"bar": "missed, with an error in a change of 2.7% among films, against a bar of 2% and 22% for predicting no change", "least_change_taken_as_resolved": "4%"}, "mean coordination number": {"bar": "missed, with an error in a change of 13% (15% among films), against a bar of 10% and 69% for predicting no change", "least_change_taken_as_resolved": "17%"}}}, "atoms_in_the_cell": {"O": 71, "Ta": 18, "Ti": 13}, "density_g_per_cm3": 6.318, "youngs_modulus_gpa": 90.12, "mean_coordination": 5.742, "mean_bond_length_angstrom": 1.949, "formation_energy_ev_per_atom": -3.11, "static_dielectric_constant": 24.445, "refractive_index": 2.229, "tauc_gap_ev": 4.254, "bulk_modulus_gpa": 87.092, "shear_modulus_gpa": 33.942, "electronic_dielectric_constant": 4.724, "hse06_gap_between_levels_at_gamma_ev": 4.206, "failures": [], "structure_from_the_learned_potential": {"cubic_cell_side_angstrom": 10.993, "positions_angstrom": {"O": [[5.307, 4.449, 2.248], [0.663, 8.374, 4.418], [2.714, 1.98, 7.021], [0.456, 1.041, 9.169], [3.655, 3.142, 4.463], [3.832, 6.131, 4.031], [3.139, 10.857, 8.398], [10.248, 8.129, 7.122], [3.716, 6.101, 0.911], [10.13, 3.094, 4.142], [0.125, 7.866, 1.792], [9.626, 5.614, 2.479], [0.581, 5.614, 0.326], [8.167, 1.698, 8.379], [9.933, 1.289, 1.749], [5.44, 2.479, 6.898], [4.079, 4.712, 6.803], [1.774, 6.755, 6.232], [1.134, 4.191, 5.538], [4.322, 10.761, 0.43], [2.496, 1.463, 10.848], [9.306, 8.914, 4.483], [8.948, 4.74, 10.714], [1.426, 9.389, 6.823], [6.466, 1.236, 0.269], [7.046, 2.305, 2.537], [0.526, 2.97, 0.268], [1.717, 3.435, 8.925], [4.311, 1.885, 9.193], [9.39, 10.688, 6.425], [2.141, 4.427, 2.057], [2.725, 8.096, 8.512], [6.051, 10.935, 8.362], [10.328, 10.484, 0.117], [10.039, 3.541, 8.867], [6.529, 6.897, 3.561], [4.87, 5.835, 9.592], [0.255, 8.532, 9.405], [9.272, 7.546, 10.779], [6.297, 3.824, 4.778], [0.31, 0.154, 4.773], [8.675, 9.717, 8.934], [9.9, 6.115, 4.935], [2.089, 7.755, 0.17], [5.21, 8.178, 1.951], [4.052, 2.045, 1.968], [3.729, 10.197, 2.896], [4.389, 8.458, 10.582], [3.918, 3.536, 0.114], [8.79, 1.888, 10.766], [7.449, 9.095, 6.515], [1.283, 1.798, 2.73], [6.546, 3.709, 10.352], [10.544, 6.117, 8.604], [7.669, 7.188, 8.649], [8.748, 0.569, 3.711], [1.894, 5.926, 9.054], [0.982, 6.115, 3.434], [6.403, 9.596, 4.146], [4.92, 8.49, 7.647], [6.756, 6.054, 0.922], [1.754, 10.049, 0.872], [8.53, 7.833, 2.27], [7.402, 4.209, 7.815], [7.423, 10.246, 1.756], [3.571, 8.728, 5.212], [5.305, 1.072, 4.085], [2.619, 7.899, 2.608], [7.117, 0.576, 6.01], [4.214, 10.839, 6.167], [6.248, 6.194, 6.255]], "Ta": [[1.028, 7.321, 7.959], [2.186, 2.726, 1.353], [0.422, 4.645, 9.648], [10.813, 9.508, 5.814], [10.105, 7.441, 3.403], [7.925, 1.016, 1.519], [5.979, 4.274, 6.553], [8.194, 3.379, 9.367], [4.641, 1.555, 0.041], [7.843, 10.987, 7.777], [8.62, 6.145, 0.906], [3.445, 9.223, 1.156], [1.84, 6.323, 1.561], [6.524, 7.711, 7.277], [5.352, 2.825, 3.376], [2.826, 3.542, 6.039], [2.507, 7.381, 4.561], [10.567, 1.391, 3.564]], "Ti": [[6.831, 8.59, 2.627], [2.147, 1.632, 8.953], [3.542, 7.057, 9.95], [5.245, 4.808, 0.068], [0.376, 9.012, 0.246], [7.966, 10.438, 4.973], [9.326, 8.008, 8.982], [5.157, 6.298, 2.683], [10.876, 4.802, 4.303], [3.3, 9.474, 7.274], [10.552, 1.31, 10.764], [4.732, 0.968, 7.596], [4.661, 10.397, 4.358]]}}, "structure_relaxed_by_dft": {"cubic_cell_side_angstrom": 10.964, "positions_angstrom": {"O": [[5.242, 4.438, 2.235], [0.66, 8.338, 4.402], [2.751, 1.887, 6.96], [0.45, 1.033, 9.124], [3.642, 3.182, 4.493], [3.836, 6.091, 4.052], [3.113, 10.821, 8.381], [10.223, 8.104, 7.105], [3.685, 6.093, 0.845], [10.1, 3.09, 4.17], [0.131, 7.812, 1.782], [9.594, 5.595, 2.478], [0.554, 5.62, 0.273], [8.168, 1.687, 8.372], [9.938, 1.341, 1.735], [5.41, 2.483, 6.835], [4.094, 4.731, 6.84], [1.768, 6.725, 6.229], [1.141, 4.181, 5.585], [4.276, 10.757, 0.393], [2.483, 1.46, 10.784], [9.28, 8.899, 4.485], [8.782, 4.682, 10.758], [1.427, 9.353, 6.808], [6.471, 1.137, 0.269], [7.01, 2.305, 2.518], [0.574, 3.025, 0.179], [1.741, 3.416, 8.707], [4.312, 1.883, 9.149], [9.373, 10.668, 6.415], [2.134, 4.452, 2.02], [2.702, 8.11, 8.533], [6.042, 10.896, 8.335], [10.273, 10.469, 0.11], [9.982, 3.577, 8.879], [6.51, 6.885, 3.562], [4.902, 5.822, 9.549], [0.245, 8.511, 9.403], [9.24, 7.491, 10.756], [6.323, 3.83, 4.738], [0.328, 0.142, 4.747], [8.653, 9.66, 8.906], [9.859, 6.116, 4.948], [2.1, 7.785, 0.162], [5.172, 8.157, 1.963], [4.061, 2.034, 1.95], [3.711, 10.181, 2.878], [4.424, 8.44, 10.578], [3.841, 3.536, 0.098], [8.759, 1.884, 10.759], [7.404, 9.093, 6.484], [1.309, 1.853, 2.724], [6.434, 3.596, 10.371], [10.532, 6.104, 8.589], [7.653, 7.131, 8.622], [8.739, 0.584, 3.667], [1.931, 5.911, 9.026], [0.962, 6.079, 3.441], [6.382, 9.586, 4.121], [4.89, 8.413, 7.669], [6.673, 6.058, 0.942], [1.711, 10.049, 0.932], [8.508, 7.804, 2.277], [7.342, 4.198, 7.838], [7.441, 10.184, 1.755], [3.557, 8.701, 5.195], [5.258, 1.078, 4.103], [2.615, 7.857, 2.603], [7.124, 0.606, 5.988], [4.265, 10.756, 6.181], [6.274, 6.195, 6.198]], "Ta": [[1.033, 7.316, 7.944], [2.21, 2.75, 1.304], [0.492, 4.597, 9.584], [10.784, 9.49, 5.786], [10.074, 7.401, 3.418], [7.928, 1.011, 1.533], [5.973, 4.289, 6.517], [8.137, 3.358, 9.384], [4.67, 1.577, 0.028], [7.838, 10.947, 7.763], [8.557, 6.128, 0.933], [3.434, 9.223, 1.152], [1.794, 6.321, 1.535], [6.513, 7.688, 7.26], [5.318, 2.838, 3.38], [2.833, 3.533, 6.109], [2.502, 7.336, 4.548], [10.584, 1.409, 3.547]], "Ti": [[6.81, 8.587, 2.601], [2.162, 1.58, 8.896], [3.573, 7.058, 9.919], [5.202, 4.809, 0.071], [0.381, 8.989, 0.261], [7.942, 10.442, 4.938], [9.306, 7.944, 8.953], [5.139, 6.293, 2.683], [10.851, 4.778, 4.364], [3.295, 9.431, 7.252], [10.519, 1.285, 10.711], [4.741, 0.976, 7.555], [4.648, 10.371, 4.35]]}}, "run_times": ["melt and quench on the learned potential PET-MAD-S 1.6 (with VASP's single points, to correct its pressure), 6 runs (98 to 102 atoms): 4,567 to 12,454 s each on 4 vCPUs (AMD EPYC, Intel Xeon).", "r²SCAN+rVV10 relaxation in VASP, 6 runs (98 to 102 atoms): 678 to 2,028 s each on 16 vCPUs (AMD EPYC, Intel Xeon).", "r²SCAN response to a field in VASP, 4 runs (98 to 102 atoms): 1,028 to 2,918 s each on 16 vCPUs (AMD EPYC, Intel Xeon).", "r²SCAN+rVV10 force constants in VASP, 4 runs (98 to 102 atoms): 632 to 1,084 s each on 16 vCPUs (AMD EPYC, Intel Xeon).", "r²SCAN+rVV10 elastic constants in VASP, 6 runs (98 to 102 atoms): 911 to 2,391 s each on 16 vCPUs (AMD EPYC, Intel Xeon).", "HSE06 levels in VASP, 4 runs (98 to 102 atoms): 230 to 452 s each on 16 vCPUs (AMD EPYC, Intel Xeon).", "r²SCAN optical spectrum in VASP, 4 runs (98 to 102 atoms): 550 to 944 s each on 16 vCPUs (AMD EPYC, Intel Xeon)."]}